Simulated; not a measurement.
{"fragment": "SiCl4", "formula": "SiCl4", "covered_by": "(Cp)*, 3 in the cell, or 1.9 a nm²", "abbreviations": {"Cp": "cyclopentadienyl, C5H5"}, "face": "NiSi(111)", "about": "Part of a network of reactions for the thermal atomic layer deposition of NiSi on itself. The slab was cut from the crystal at rev-vdW-DF2's lattice (a = 5.156, b = 3.364, c = 5.600 Å), and is 8.2 Å thick, with its lowest 57% of atoms held and Ni and Si outermost. In rev-vdW-DF2 it had the lowest surface energy, by only 1 to 3%, of 39 endings of 9 low-index faces that aren't polar, each in its smallest cell, at chemical potentials midway between those of the film's equilibria with its two neighbouring solids. In rev-vdW-DF2's tests of this slab with Cl, CO and an adatom, a finer k-mesh than the energies' moved an energy of adsorption by up to 0.01 eV (0.8%), a wider cell (where the site was the same) by 0.009 eV (0.7%), and more held layers by 0.03 eV (2.3%), where the percentages are of those energies' mean size.", "method": "Plane-wave PAW DFT in our DFT code. rev-vdW-DF2 made the structures and vibrations, from starts that learned potentials proposed, and r²SCAN+rVV10, optB88-vdW and RPBE are single points on those structures. optB88-vdW is close kin to rev-vdW-DF2, so their agreement shows little. RPBE has no dispersion, so it binds large fragments too weakly, to the slab and to each other. A star marks what is adsorbed. Energies are electronic, with no zero-point energy unless they say so. PET-MAD ran with D3 dispersion. The slab is Ni56Si64, with its lowest 68 atoms held, in a cell of 1.54 nm² by 27.5 Å, with a dipole correction. Its k-mesh is 2×2 shifted for structures and 3×3 shifted for energies, which are extrapolated from a Gaussian smearing of 0.2 eV. Each energy had a search for lower electronic states. rev-vdW-DF2's also tested for a magnet, and the other methods have spin only where it found one. In a bond or a structure the slab's atoms are marked (s) and the layer's (l), and z is from the slab's highest atom under the layer alone. Atoms count as bonded within 1.22 times the sum of their covalent radii plus 0.1 Å, and hollows of different stacking aren't told apart. Wavenumbers are with the slab held still, so by the reduced mass the stretch of a bond to one of its atoms is too low, by up to about half where that atom is much the lighter. The layer is held still too, so the stretch of a heavy atom's bond to one of its light atoms can be several times too low. The layer's copies are spectators, and whatever the equation names is added to them. Every structure has that same count, which stay whole on the slab but are arranged anew, and its energy is taken against the layer alone, as its own search arranged it, which needn't be the lowest way. What is added can squeeze the spectators into the rest of a small cell, which can cost more than on a wide face at this coverage. Only a metal atom that is added, bare or in a complex, may bond to spectators, and not if one of its ligands is their like. Any other bond to one counts as another species, and so as another step. Whether such a layer would form, or last at a process's temperature, isn't tested here.", "the_layer_alone_in_rev-vdW-DF2": {"copies_by_their_bonds": {"C to 1 Si (×3)": 3}}, "known_errors": ["Against 9 binding energies of H, O and small molecules on Ru, Rh and Ir, derived from measurements, the mean absolute error was 0.33 eV (29% of the mean size) in rev-vdW-DF2, 0.49 (43%) in r²SCAN+rVV10, 0.33 (29%) in optB88-vdW and 0.29 (25%) in RPBE. In rev-vdW-DF2, all of them were too strong. RPBE's error is mostly that of NH₃ and two alkanes, which it binds too weakly or not at all. In rev-vdW-DF2, 7 differences between them of over 0.2 eV (0.61 on average) were 25% off, and 100% had the right sign. So rev-vdW-DF2 missed our pass mark (0.2 eV and 25%, with differences under 50% off and 85% right in sign). Trends between faces are barely tested. No measured case had a halogen, a precursor or a large ligand, or was on Mo or a compound.", "That check is of clean faces. Among spectators only two values were checked, water's binding among O on Ru and CO's barrier to burning among O on Rh (with 0.44 of a layer, against the measured 0.5), and the mean absolute error was 0.18 eV (20% of the mean size) in rev-vdW-DF2, 0.33 (37%) in r²SCAN+rVV10, 0.18 (21%) in optB88-vdW and 0.27 (30%) in RPBE. These are too few for a pass.", "A lower arrangement may exist. A fragment that is no step's reactant has seldom had such a start.", "Of 161 random states and tops on covered faces, a search twice as long from another seed found one lower by over 0.1 eV for 29 (18%), by 1.12 eV at most, and only a higher one for 25. It found one for 1 of the 2 that had none.", "In 14 random cases with no spin in the narrower cells, VASP's r²SCAN+rVV10 gave the saddles' heights over their two ends within 0.008 eV of this program's on average (1.0% of their mean size), and 0.04 eV at worst."], "search": "The learned potential PET-MAD relaxed 112 starts, and then 64 changes to the lowest. The starts brought the free molecule down onto the layer or into a hole in it, or took its poses from the clean face, so a lower form may lie behind a barrier. Another learned potential relaxed the lowest again. DFT relaxed 4 of the proposed structures.", "reaction": "SiCl4(g) → SiCl4*", "its_energy_eV": {"covered": {"rev-vdW-DF2": -0.49, "r²SCAN+rVV10": -0.5, "optB88-vdW": -0.71, "RPBE": 0.22, "range": "0.93 eV, 194% of their mean size (0.22 eV without RPBE)", "signs": "differ, but only by RPBE's"}, "clean": {"rev-vdW-DF2": -0.41, "r²SCAN+rVV10": -0.44, "optB88-vdW": -0.52, "RPBE": 0.24}}, "rise_from_the_clean_face_eV": {"rev-vdW-DF2": -0.09, "r²SCAN+rVV10": -0.06, "optB88-vdW": -0.19, "RPBE": -0.02, "range": "0.17 eV, of values near zero (0.13 eV without RPBE)", "signs": "too near zero to tell"}, "in_rev-vdW-DF2": {"bonded": "it lies clear of the slab", "bonded_on_the_clean_face": "no bond to the slab", "bonds_to_the_slab_Å": "none, and the nearest contact is 3.70 Å", "own_bonds_Å": {"Cl1–Si2": 2.04, "Si2–Cl3": 2.04, "Si2–Cl4": 2.04, "Si2–Cl5": 2.03}, "bader_charge_e": -0.05, "bader_charges_e": {"Cl1": -0.72, "Si2": 2.86, "Cl3": -0.73, "Cl4": -0.73, "Cl5": -0.73}, "work_function_eV": {"the_layer_alone": 3.72, "with_it": 3.89}, "wavenumbers_cm-1": "14 20 26 33 35 39 138 140 200 206 207 392 573 582 587", "to_the_nearest_spectators_Å": ["Cl4–H(l) 2.84", "Cl3–H(l) 3.10", "Cl4–H(l) 3.13"], "structure_Å": "Cl1 0.00 0.00 5.95; Si2 0.07 -0.38 3.95; Cl3 1.58 0.70 3.11; Cl4 -1.71 0.17 3.10; Cl5 0.38 -2.37 3.64; H(l) -4.35 1.19 3.06; H(l) 1.60 3.72 2.45; H(l) -2.93 -2.64 2.42"}, "notes": ["Some of the clean face's values are from a cell of another width."], "run_times": ["a search for a fragment's layers with the learned potential PET-MAD (200 atoms): 3,803 s on 16 vCPUs (AMD EPYC).", "anneals by molecular dynamics, and relaxations with a learned potential, and not DFT (150 atoms): 98 s on one shared H100.", "relaxations with a learned potential, and not DFT, 2 runs (150 to 155 atoms): 2 to 4 s each on one shared H100.", "rev-vdW-DF2 relaxation of a slab in our DFT code, 8 runs (150 to 155 atoms): 101 to 881 s each on 16 vCPUs (AMD EPYC, Intel Xeon).", "rev-vdW-DF2 single point on a slab in our DFT code, with a search for lower electronic states, 3 runs (150 to 155 atoms): 179 to 1,624 s each on 16 vCPUs (AMD EPYC, Intel Xeon).", "a search for a fragment's poses with the learned potential PET-MAD (125 atoms): 670 s on 16 vCPUs (AMD EPYC).", "a search for a fragment's poses among spectators with the learned potential PET-MAD (155 atoms): 1,516 s on 16 vCPUs (Intel Xeon).", "r²SCAN+rVV10 single point on a slab in our DFT code, with a search for lower electronic states, 2 runs (150 to 155 atoms): 307 to 385 s each on 16 vCPUs (AMD EPYC, Intel Xeon).", "optB88-vdW single point on a slab in our DFT code, with a search for lower electronic states, 2 runs (150 to 155 atoms): 88 to 250 s each on 16 vCPUs (AMD EPYC, Intel Xeon).", "RPBE single point on a slab in our DFT code, with a search for lower electronic states, 2 runs (150 to 155 atoms): 64 to 181 s each on 16 vCPUs (AMD EPYC, Intel Xeon).", "rev-vdW-DF2 force constants of an adsorbate by finite differences in our DFT code (155 atoms): 917 s on 16 vCPUs (AMD EPYC)."]}